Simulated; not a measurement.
{"formula": "KAgScCl5", "space_group": "C2/c", "property": "spin–orbit splittings at the band edges", "method": {"name": "r²SCAN with spin–orbit coupling", "program": "dft", "known_error": "In our tests on 11 semiconductors with no atom heavier than tellurium, r²SCAN's split-off energies were typically 5% under the measured ones (in Carrier and Wei, arXiv:cond-mat/0403409), while its gaps are usually too narrow, and its spin splittings have had only one test against measurement (Sakano et al., arXiv:1205.3005)."}, "notes": ["The bands, and so the gap, were made self-consistent with spin–orbit coupling, with no atom moved.", "The crystal has an inversion, which with time reversal keeps every level twofold, so no band's spins are split.", "The remaining notes are on the crystal's structure and ground state.", "r²SCAN+rVV10 puts Cu's and Ag's filled d levels too high, so such a compound's gap is typically 1 to 2 eV too narrow, and can close."], "structure": {"cell": {"a": 8.028, "b": 11.784, "c": 9.293, "beta": 105.87}, "sites": [["K", "4e", 0, 0.3555, 0.25], ["Ag", "4e", 0, 0.6655, 0.25], ["Sc", "4a", 0, 0, 0], ["Cl", "4e", 0, 0.0825, 0.25], ["Cl", "8f", 0.1158, 0.1853, 0.5997], ["Cl", "8f", 0.1963, 0.4364, 0.9734]], "relaxed_in": "r²SCAN+rVV10", "starting_structure": "a calculated one from the Alexandria database"}, "values": {"r²SCAN_gap_without_the_coupling_eV": 3.03, "r²SCAN_gap_with_the_coupling_eV": 3.0, "valence_top_at": "Γ", "conduction_bottom_at": "Γ", "valence_spin_splitting_meV": 0, "valence_spin_splitting_coefficient_α_eV_Å": 0, "conduction_spin_splitting_meV": 0, "conduction_spin_splitting_coefficient_α_eV_Å": 0}, "ground_state": {"method": "r²SCAN+rVV10", "program": "dft", "energy_above_hull_meV_per_atom": 41, "magnetic_order": "none"}, "notes_on_the_results": {"notes": ["Without the coupling, neither edge is a threefold level that lies clear of the other bands, so no split-off energy is given."]}, "run_times": {"this_property": ["r²SCAN single point (16 atoms, 24 k-points): 14 s on 4 vCPUs (Intel Xeon).", "r²SCAN single point (16 atoms, 96 k-points): 13 s on 16 vCPUs (Intel Xeon).", "r²SCAN single point with band energies (16 atoms, 24 k-points, bands at 55 k-points): 19 s on 16 vCPUs (Intel Xeon).", "r²SCAN single point with band energies (16 atoms, 24 k-points, bands at 5 k-points): 17 s on 4 vCPUs (Intel Xeon).", "r²SCAN+SOC single point with band energies (16 atoms, 24 k-points, with a search for the band edges over many further k-points): 27 s on 16 vCPUs (Intel Xeon).", "Together these used 18 vCPU-minutes."]}}